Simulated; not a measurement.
{"film": "amorphous In–Ga–Mg oxide (In:Ga:Mg = 1:1:1)", "defect": "an oxygen vacancy", "series": "Oxygen vacancies in amorphous In–Ga–Mg oxide (In:Ga:Mg = 1:1:1), from site to site", "method": "Plane-wave PAW DFT in our DFT code, at the one k-point (¼, ¼, ¼) and at the film's own fixed lattice. r²SCAN found the structures, with the middle of a smooth cutoff at 330 eV in the searches and then at 540 eV. HSE06, DD-PBE0 and HISS are single points at those structures, at 510 eV. DD-PBE0 has 1/ε∞ = 0.3 of exact exchange, by the film's calculated ε∞, and HISS is a double range-separated hybrid. An even number of electrons was relaxed without spin, and then tested for a lower magnetic state in r²SCAN, but in the hybrids only at saddles with a narrow gap. \"HSE06, relaxed\" is no single point, but has each structure converged again in HSE06. At each charge DFT relaxed starting structures about the site, and for a full shell that stayed there a learned potential proposed more. The lowest form at the site was taken, which needn't be the lowest in the cell. Where hops were searched, it then settled, step by step, into any lower minimum that it reaches with its electrons kept, either over less than 0.2 eV or, if that minimum is no hop away, by a way no higher than its lowest hop. Values are for the settled form unless they say otherwise. A vacancy lies at that O site of the perfect film which is left over when all O are matched to those by the least movement, so it can move while trapped electrons stay on some of the same metals. An ionised one often settles at another site, and its main level then includes that move. Annealing, which wasn't done, would let an ionised one find lower sites and the glass close up further about it, and so raise its levels. Where no other start held two electrons, some moved metals or an O by 1 to 3 Å to make room for them, and how fast such a form arises is unknown. A formation energy has the Fermi level at the conduction edge, counts O from ½O₂ and H from ½H₂ at rest, and has Kumagai and Oba's correction for a charge's images. A level (q/q′) is the Fermi level at which those charges tie. Levels are counted from the same method's conduction edge in the perfect cell, with its atoms at rest, so a negative one is in the gap and a positive one in the band. That edge is at Γ, from a 2×2×2 mesh. Electrons that spread over more than a quarter of the atoms are the band's, and give no value. Atoms' shares and charges, lengths and harmonic wavenumbers are r²SCAN's. A free energy adds the ideal gas and three modes for each atom that comes or goes, and no other change in the film's vibrations or edges. To see whether the glass itself had relaxed, each full shell's form was undone, with any missing O put back in the best of up to 25 holes. A form one hop away wasn't, and may include such a gain. It's the end of one of the lowest few hops, and others may end lower. A metal counts as bonded to O and to H within 2.65 and 2.45 Å for In, 2.35 and 2.2 Å for Ga and 2.65 and 2.45 Å for Mg. A bond to O is broken or made if it passes that by 0.15 Å on both sides. Coordinates are in Å from the O, the vacant site, the H or the middle of two H.", "film's_making": "The film is modelled by 6 cubic and periodic cells of 154 atoms, with no surface and no hydrogen of their own. They're fully oxidised (In at +3, Ga at +3, Mg at +2), so no cation dopes them, and they have no carriers. A learned potential cooled each from a melt, at 30 K/ps from 1,900 to 700 K, at no pressure. Its cations began mixed at random, and cells so small can't show whether they would separate. r²SCAN relaxed the cells to zero pressure, though a cube keeps a shear stress, mostly of 1 to 2 GPa, and aged them: it put a vacancy (neutral, and +2) or a proton at each O, or a hydride beside each metal atom, relaxed, undid that and relaxed again, and kept forms that were over 0.04 eV lower with no O–O or metal–metal bond. A wider search can still find lower ones. A sputtered or ALD film isn't made so, and its structure may differ.", "known_errors": "A random sample of defects was repeated, across some tens of amorphous oxides of In or Sn with various other cations. At the same structures, 34 r²SCAN levels differed in VASP by 0.03 eV, and 70 formation energies by 0.05 (root mean squares; 2 and 4% of the gap). From each method's conduction edge, 136 levels lay on average 0.53 eV higher in r²SCAN than in the RPA with G₀W₀'s edge, and 0.38 higher in HSE06 (20 and 14% of G₀W₀'s gap). DD-PBE0's and HISS's differed from the RPA's by 2 and 4% of it (root mean squares), though their gaps are 19 and 23% wider. None of those was a one-electron level, or that of a hydroxyl's own search. The following tests are of the same methods in amorphous In–Ga–Zn oxides, and not in this film. At 34 sites r²SCAN's search was repeated with twice the effort and another seed. Of their 60 forms, 49 kept their energy within 0.05 eV. Seven came out lower, by up to 0.4 eV (about 30% of r²SCAN's gap), and four higher, by up to 0.75. Forms in five compositions were relaxed again in cells eight times as large, in r²SCAN at the lower cutoff and with no new search. Some bare vacancies then gave their electrons to the band, and fell by 0.4 to 1.5 eV (30% of r²SCAN's gap or more), so the small cell can hold forms that a film wouldn't. They were all three neutral ones whose filled level lay within 0.3 eV of the conduction edge, three of 13 from there to 0.7, and seven of nine at +1 within 0.6, but none of 13 deeper forms. With electrons kept at the defect, 39 levels moved by 0.05 eV (root mean square; 4% of that gap), and 81 formation energies by 0.06, but 20 others, in which more than five atoms move over 0.5 Å, by 0.18 (15%). Where the ionised vacancy barely stays at its site, how far it settles depends on the search. ", "lab_check": "Nothing that this method gives for defects in this film has been checked against measurements. Against six measured amorphous oxides with Sn or Mg, HSE06's gaps were on average 31% too narrow, and HISS's and DD-PBE0's 12 and 15% off (root mean squares). What follows is of the same method in oxides of In, Ga and Zn alone. We found no measured thermodynamic level or formation energy of this defect in an amorphous film, so those and their trends with composition are unchecked. In crystalline ZnO, each method makes the vacancy deep, with no stable +1 charge, as is observed. Its filled level's depth there was 32% (1.0 eV) less than its absorption peak's energy in HSE06, which misses our bar of 0.8 eV, and 9 to 11% less in DD-PBE0 and HISS. With no bar set, 53 neutral vacancies' filled levels in amorphous InGaZnO₄ were compared with the mean optical depths of states in two sorts of transistor, which were put down to vacancies only by comparison with DFT. On average HSE06's were 17 and 31% too shallow, DD-PBE0's 36 and 13% too deep, and HISS's within 15%. HSE06's gap of amorphous InGaZnO₄ is 21% under measured ones, and DD-PBE0's and HISS's are 8 to 9% over.", "cell": {"atoms": "In22 Ga22 Mg22 O88", "side_Å": 12.46, "film's_density_g/cm³": 5.2}, "site": "cell 4, site 125 (InGa2Mg), an O that was chosen at random, apart from its cell's others", "that_O_in_the_perfect_film": {"its_metals_(and_how_many_O_each_has)": "Ga at 1.89 Å (4 O), Ga at 1.90 Å (4 O), In at 2.14 Å (5 O), Mg at 2.47 Å (6 O)", "Bader_charge_e": -1.37, "electron's_potential_energy_over_the_mean_at_O_eV": -0.85, "atoms_within_3.5_Å_xyz": "O 0.00 0.00 0.00; Ga 0.58 -1.57 -0.87; Ga 0.03 1.55 1.10; In -1.79 0.47 -1.07; Mg 2.44 0.28 0.32; O -1.69 1.94 0.65; O 2.28 -1.61 -0.26; O 1.52 2.47 0.58; O -0.68 -2.85 -0.82; O 0.91 -1.14 -2.68; O 2.37 1.21 -1.59; Mg 0.97 0.87 -2.91; O -0.92 1.47 -2.68; O 0.05 1.50 2.95; O 2.56 0.02 2.37"}, "cell's_gap_eV": {"r²SCAN": 1.87, "HSE06": 2.9, "DD-PBE0": 4.09, "HISS": 3.84, "HSE06, relaxed": 2.98}, "calculated_static_permittivity_in_the_correction": 12.0, "charges": [{"charge": "+2", "starting_structures": "28, of which 6 went to another place or bonding", "film's_change": {"furthest_move": "O by 1.47 Å", "move_over_0.5_Å": "2 O, 3 Mg, 1 Ga and 1 In", "bonds_broken": "4 In–O and 4 Mg–O", "bonds_made": "4 In–O, 2 Ga–O and 3 Mg–O"}, "atoms_within_3.5_Å_xyz": "O -0.68 -1.46 -0.27; In -1.70 0.20 -1.03; Ga 0.93 -1.70 -1.07; O -1.48 1.74 0.56; Mg 2.56 0.29 0.56; Ga 0.12 2.27 1.34; O 2.20 -1.56 0.18; O 1.69 2.07 0.53; O 0.87 -1.00 -2.79; O -0.95 1.42 -2.60; O 2.50 1.12 -1.63; Mg 1.00 1.06 -2.92; O 0.12 1.55 3.06; Mg -1.68 -3.02 0.39", "formation_energy_eV": {"r²SCAN": 4.55, "HSE06": 4.76, "DD-PBE0": 5.84, "HISS": 5.87, "HSE06, relaxed": 4.85}, "of_which_the_images'_correction_in_r²SCAN_eV": 0.32, "a_lower_form_one_hop_away": {"hop": "the vacancy moves", "barrier_in_r²SCAN_eV": 0.42, "formation_energy_eV": {"r²SCAN": 3.77, "HSE06": 3.98, "DD-PBE0": 5.05, "HISS": 5.03, "HSE06, relaxed": 4.08}}}, {"charge": "+1", "starting_structures": "2, of which 1 trapped their charge elsewhere in the film", "trapped_electrons": {"of_the_highest_filled_level": "In with 4 O has 26% (and gains 0.44 e), Ga with 3 O has 16% (and gains 0.31 e)", "closest_of_those_metals": "In–Ga at 2.89 Å, against 3.13 in the perfect film"}, "film's_change": {"furthest_move": "Mg by 1.05 Å", "move_over_0.5_Å": "1 Mg and 1 Ga", "bonds_broken": "2 Mg–O", "bonds_made": "1 Ga–O and 1 Mg–O"}, "trapped_electrons'_Kohn–Sham_level_eV": {"r²SCAN": -1.52, "HSE06": -2.17, "DD-PBE0": -3.26, "HISS": -2.84, "HSE06, relaxed": -2.12}, "formation_energy_eV": {"r²SCAN": 4.4, "HSE06": 4.5, "DD-PBE0": 5.09, "HISS": 5.25, "HSE06, relaxed": 4.54}, "of_which_the_images'_correction_in_r²SCAN_eV": 0.08}, {"charge": "0", "starting_structures": "39", "trapped_electrons": {"of_the_highest_filled_level": "In with 4 O has 23% (and gains 0.71 e), Ga with 3 O has 17% (and gains 0.50 e)", "closest_of_those_metals": "In–Ga at 2.58 Å, against 3.13 in the perfect film"}, "film's_change": {"furthest_move": "Mg by 1.06 Å", "move_over_0.5_Å": "1 Mg and 1 Ga", "bonds_broken": "2 Mg–O", "bonds_made": "1 Ga–O and 1 Mg–O"}, "atoms_within_3.5_Å_xyz": "Ga 0.31 -1.49 -0.89; In -1.55 0.32 -0.92; Mg 2.37 0.25 0.42; O 1.92 -1.64 -0.04; O -1.58 2.01 0.71; O 1.59 2.14 0.49; Ga 0.08 2.52 1.35; O 0.88 -1.20 -2.71; O 2.39 1.15 -1.65; O -0.94 1.43 -2.67; Mg 0.96 0.82 -2.92; O -0.76 -2.97 -0.86; O 0.16 1.71 3.02", "trapped_electrons'_Kohn–Sham_level_eV": {"r²SCAN": -1.23, "HSE06": -1.87, "DD-PBE0": -2.92, "HISS": -2.45, "HSE06, relaxed": -1.92}, "formation_energy_eV": {"r²SCAN": 3.43, "HSE06": 3.25, "DD-PBE0": 3.35, "HISS": 3.62, "HSE06, relaxed": 3.25}}], "level_(+2/0)_from_the_conduction_edge_eV": {"r²SCAN": -0.56, "HSE06": -0.75, "DD-PBE0": -1.25, "HISS": -1.13, "HSE06, relaxed": -0.8}, "that_level_with_the_lower_forms_one_hop_away_eV": {"r²SCAN": -0.17, "HSE06": -0.36, "DD-PBE0": -0.85, "HISS": -0.71, "HSE06, relaxed": -0.41}, "stable_charge_at_the_conduction_edge,_before_any_hop": {"r²SCAN": "0", "HSE06": "0", "DD-PBE0": "0", "HISS": "0", "HSE06, relaxed": "0"}, "those_methods_agree_on_it": true, "levels_with_every_charge_at_the_chosen_site_eV": {"(+2/+1)": {"r²SCAN": -0.15, "HSE06": -0.26, "DD-PBE0": -0.75, "HISS": -0.62, "HSE06, relaxed": -0.31}, "(+1/0)": {"r²SCAN": -0.97, "HSE06": -1.24, "DD-PBE0": -1.75, "HISS": -1.63, "HSE06, relaxed": -1.29}}, "correlation_energy_U_there,_the_second_electron's_level_less_the_first's_eV": {"r²SCAN": -0.81, "HSE06": -0.98, "DD-PBE0": -1.0, "HISS": -1.02, "HSE06, relaxed": -0.98}, "notes": ["At charge +1, the program warns of unconfirmed_state in HSE06, DD-PBE0, HISS and relaxed HSE06."], "note_on_the_runs": "A run of rough relaxations has up to four, with the time of all and the steps of the longest.", "run_times": ["rough r²SCAN relaxations of a search, in our DFT code, 41 runs (153 to 154 atoms): 50 to 2,627 s each on 4 vCPUs (AMD EPYC, Intel Xeon).", "relaxations with a learned potential, and not DFT, 2 runs (153 atoms): 4 to 7 s each on one shared H100.", "r²SCAN relaxation and single point, in our DFT code, 5 runs (153 to 154 atoms): 144 to 818 s each on 8 vCPUs (AMD EPYC, Intel Xeon).", "single points in HSE06, DD-PBE0, HISS, with the search for lower states, in our DFT code, 4 runs (153 to 154 atoms): 35 to 161 s each on one H100.", "HSE06 relaxation and single point, in our DFT code, 4 runs (153 to 154 atoms): 20 to 69 s each on one H100.", "the molecule O₂ in each method, in our DFT code (2 atoms): 476 s on 8 vCPUs (Intel Xeon).", "r²SCAN force constants by finite differences, in our DFT code (154 atoms): 204 s on 8 vCPUs (AMD EPYC).", "single points in r²SCAN, HSE06, DD-PBE0, HISS, with the search for lower states, in our DFT code (154 atoms): 97 s on one H100.", "single points in HSE06, with the search for lower states, in our DFT code (154 atoms): 34 s on one H100."]}